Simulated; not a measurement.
{"formula": "C16H36I8N4O4Pb3", "space_group": "P-1", "property": "spin–orbit splittings at the band edges", "method": {"name": "r²SCAN with spin–orbit coupling", "program": "dft", "known_error": "In our tests on 11 semiconductors with no atom heavier than tellurium, r²SCAN's split-off energies were typically 5% under the measured ones (in Carrier and Wei, arXiv:cond-mat/0403409), while its gaps are usually too narrow, and its spin splittings have had only one test against measurement (Sakano et al., arXiv:1205.3005)."}, "notes": ["The bands, and so the gap, were made self-consistent with spin–orbit coupling, with no atom moved.", "The crystal has an inversion, which with time reversal keeps every level twofold, so no band's spins are split.", "Coordinates of k are in the reciprocal axes of the conventional cell.", "The remaining notes are on the crystal's structure and ground state.", "The gap in r²SCAN+rVV10 is typically 20 to 30% too narrow, by our tests.", "With spin–orbit coupling a gap in r²SCAN+rVV10 is usually too narrow, so it needn't be nearer the real one than the gap without."], "caution": "The crystal's structure or ground state is in some doubt; see the notes after the results.", "structure": {"cell": {"a": 9.1, "b": 10.083, "c": 12.058, "alpha": 66.56, "beta": 76.84, "gamma": 88.65}, "sites": [["N", "2i", 0.3449, 0.8477, 0.583], ["N", "2i", 0.4572, 0.2928, 0.0483], ["H", "2i", -0.0164, 0.6933, 0.706], ["H", "2i", 0.1471, 0.8804, 0.5166], ["H", "2i", 0.1397, 0.9244, 0.6478], ["H", "2i", 0.1311, 0.6645, 0.7859], ["H", "2i", 0.2288, 0.3308, 0.0911], ["H", "2i", 0.3523, 0.4193, 0.1402], ["H", "2i", 0.3493, 0.4827, 0.9797], ["H", "2i", 0.3553, 0.5048, 0.5945], ["H", "2i", 0.3477, 0.5575, 0.7203], ["H", "2i", 0.3514, 0.0731, 0.519], ["H", "2i", 0.3703, 0.7618, 0.4472], ["H", "2i", 0.3788, 0.8399, 0.895], ["H", "2i", 0.378, 0.8184, 0.669], ["H", "2i", 0.4148, 0.0078, 0.4008], ["H", "2i", 0.4458, 0.8206, 0.0594], ["H", "2i", 0.363, 0.218, 0.9398], ["H", "2i", 0.4898, 0.6417, 0.1453], ["H", "2i", 0.4803, 0.2701, 0.4738], ["Pb", "1a", 0, 0, 0], ["Pb", "2i", 0.0147, 0.3402, 0.6818], ["C", "2i", 0.106, 0.6959, 0.6944], ["C", "2i", 0.176, 0.8465, 0.6067], ["C", "2i", 0.3198, 0.5875, 0.6299], ["C", "2i", 0.3403, 0.3873, 0.0664], ["C", "2i", 0.3977, 0.7324, 0.5373], ["C", "2i", 0.4189, 0.9935, 0.4946], ["C", "2i", 0.4587, 0.7672, 0.8709], ["C", "2i", 0.5278, 0.7398, 0.0602], ["O", "2i", 0.1598, 0.5921, 0.6444], ["O", "2i", 0.4665, 0.7444, 0.7753], ["I", "2i", 0.0509, 0.6687, 0.0479], ["I", "2i", 0.1877, 0.957, 0.2166], ["I", "2i", 0.231, 0.4385, 0.3976], ["I", "2i", 0.2812, 0.1228, 0.7577]], "relaxed_in": "r²SCAN+rVV10", "starting_structure": "a measured one from the Crystallography Open Database"}, "values": {"r²SCAN_gap_without_the_coupling_eV": 3.48, "r²SCAN_gap_with_the_coupling_eV": 2.75, "valence_top_at": "near k = (0.5, 0.47, 0.47)", "conduction_bottom_at": "near k = (−0.04, 0.38, 0.17)", "valence_spin_splitting_meV": 0, "valence_spin_splitting_coefficient_α_eV_Å": 0, "conduction_spin_splitting_meV": 0, "conduction_spin_splitting_coefficient_α_eV_Å": 0}, "ground_state": {"method": "r²SCAN+rVV10", "program": "dft", "energy_above_hull_meV_per_atom": 136, "magnetic_order": "none"}, "notes_on_the_results": {"notes": ["Without the coupling, neither edge is a threefold level that lies clear of the other bands, so no split-off energy is given.", "The remaining notes are on the crystal's structure and ground state.", "The ground state's band edges weren't searched for again with spin–orbit coupling, so its gap with that may be too wide."]}, "run_times": {"this_property": ["r²SCAN single point, 2 runs (71 atoms): 11 s (12 k-points) and 25 s (48 k-points) on 16 vCPUs (AMD EPYC).", "r²SCAN single point with band energies, 3 runs (71 atoms, 12 k-points): from 26 s (bands at 31 k-points) to 56 s (bands at 77 k-points) on 16 vCPUs (AMD EPYC), summing to 1.8 min.", "r²SCAN+SOC single point with band energies (71 atoms, 12 k-points, with a search for the band edges over many further k-points): 81 s on 16 vCPUs (AMD EPYC).", "Together these used 61 vCPU-minutes."]}}